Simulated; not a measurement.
{"formula": "Ba2CaIn2As4", "space_group": "C2/m", "property": "lattice thermal conductivity", "of": {"temperature_K": 600}, "method": {"name": "the phonons' Boltzmann equation with three-phonon, four-phonon and isotope scattering, and wave-like tunnelling between branches, on forces from r²SCAN+rVV10", "program": "The DFT code, phono3py 4.13 and FourPhonon 1.3, with our own scripts for the force constants", "known_error": "In our test of r²SCAN near 300 K on 7 crystals with such strongly damped phonons, it was typically a factor of 1.4 from the measured value, and mostly too low."}, "notes": ["Ba and Ca are ordered here on sites with like surroundings, over which a real sample may mix them at random. The conductivity is the ordered model's. Scattering by disorder is left out, so the disordered alloy's may be several times lower, above all where it mixes unlike masses.", "The conductivity is a mean over directions, for the perfect lattice as it is at 0 K, whether or not that survives to this temperature.", "The force constants were fitted to the forces in 158 randomly displaced supercells, with Born charges found by perturbation theory with r²SCAN.", "The strongest bonds set the cubic forces' share, which says little of a loosely held atom.", "The carriers' medians are weighted by the heat that each mode carries, and that of the free path needn't be the product of the other two. These medians follow whichever modes still carry the heat, so more scattering can raise them.", "Branches are counted from the lowest at each wavevector.", "The phonons' mesh has 1,350 wavevectors, and a listed mode's share of the heat is that of all its equivalent wavevectors together. The modes nearest Γ also stand for the longer waves that the mesh misses, so their shares, and those of the lowest frequencies, depend on the mesh.", "Tunnelling between branches is in the conductivity, and is left out of the shares of the heat and of the medians.", "An element's sites are numbered in the order in which the structure lists them.", "Wavevectors q are in the reciprocal axes of the conventional cell."], "caution": "Some of these results are doubtful; see the notes after them.", "values": {"conductivity_W_per_m_K": 0.82, "conductivity_by_axis_W_per_m_K": {"a": 0.68, "b": 1.1, "c": 0.67}, "isotopically_pure_conductivity_W_per_m_K": 0.82, "conductivity_in_100_nm_grains_W_per_m_K": 0.69, "conductivity_by_axis_within_one_100_nm_grain_W_per_m_K": {"a": 0.57, "b": 0.93, "c": 0.55}, "frequency_below_which_heat_is_carried_in_100_nm_grains_cm-1": {"50%": 40, "90%": 99}, "percent_of_heat_by_the_lowest_three_branches_in_100_nm_grains": 69, "lattice_thermal_diffusivity_mm2_per_s": 0.57, "isochoric_heat_capacity_MJ_per_m3_K": 1.43, "heat_carriers": {"median_free_path_nm": 12, "median_speed_km_per_s": 1.9, "median_lifetime_ps": 5.4, "percent_of_heat_capacity_that_carries_half_the_heat": 0.82}, "frequency_below_which_heat_is_carried_cm-1": {"50%": 35, "90%": 93}, "percent_of_heat_by_frequency_cm-1": {"0 to 20": 21, "20 to 40": 37, "40 to 60": 18, "60 to 80": 9, "80 to 100": 6, "100 to 120": 3, "120 to 140": 1, "over 140": 4}, "percent_of_heat_by_branch": {"1": 20, "2": 28, "3": 26, "4": 2, "5": 3, "6": 1, "7 to 27": 19}, "modes_that_carry_the_most_heat": [{"branch": 3, "at": "q = (0, 1/15, 0)", "equivalent_wavevectors": 2, "frequency_cm-1": 22, "speed_km_per_s": 4.1, "lifetime_ps": 32, "percent_of_heat": 4.0}, {"branch": 3, "at": "q = (0, 0, 1/9)", "equivalent_wavevectors": 2, "frequency_cm-1": 20, "speed_km_per_s": 3.9, "lifetime_ps": 23, "percent_of_heat": 2.2}, {"branch": 2, "at": "q = (0, 1/15, 1/9)", "equivalent_wavevectors": 4, "frequency_cm-1": 17, "speed_km_per_s": 2.2, "lifetime_ps": 37, "percent_of_heat": 2.1}, {"branch": 3, "at": "q = (1/5, 1/15, 0)", "equivalent_wavevectors": 4, "frequency_cm-1": 26, "speed_km_per_s": 3.8, "lifetime_ps": 11, "percent_of_heat": 1.8}, {"branch": 3, "at": "q = (1/5, 1/15, −1/9)", "equivalent_wavevectors": 4, "frequency_cm-1": 28, "speed_km_per_s": 3.7, "lifetime_ps": 12, "percent_of_heat": 1.8}, {"branch": 2, "at": "q = (1/5, 0, −1/9)", "equivalent_wavevectors": 2, "frequency_cm-1": 12, "speed_km_per_s": 2.2, "lifetime_ps": 55, "percent_of_heat": 1.7}, {"branch": 3, "at": "q = (1/5, 0, 0)", "equivalent_wavevectors": 2, "frequency_cm-1": 15, "speed_km_per_s": 3.5, "lifetime_ps": 24, "percent_of_heat": 1.6}, {"branch": 2, "at": "q = (1/5, 1/15, 0)", "equivalent_wavevectors": 4, "frequency_cm-1": 15, "speed_km_per_s": 2.1, "lifetime_ps": 29, "percent_of_heat": 1.5}], "heat_capacity_weighted_anharmonic_linewidth_percent_of_frequency": 6.2, "cubic_forces_at_classical_thermal_displacements_percent_of_harmonic": 29, "four_phonon_percent_of_heat_carrying_phonons_scattering": 12, "tunnelling_percent_of_conductivity": 18}, "structure": {"cell": {"a": 16.334, "b": 4.285, "c": 7.789, "beta": 108.65}, "sites": [["Ba", "4i", 0.1224, 0, 0.5502], ["Ca", "2a", 0, 0, 0], ["In", "4i", 0.3339, 0, 0.0109], ["As", "4i", 0.2136, 0, 0.2073], ["As", "4i", 0.4827, 0, 0.2579]], "relaxed_in": "r²SCAN+rVV10", "starting_structure": "a calculated one from the Alexandria database"}, "ground_state": {"method": "r²SCAN+rVV10", "program": "dft", "energy_above_hull_meV_per_atom": 8, "magnetic_order": "none"}, "notes_on_the_results": {"notes": ["The conductivity would be 12% higher without four-phonon scattering, and 1% lower in the relaxation-time approximation.", "Our own correction for the longest sound waves, which phono3py's mesh samples poorly, gives 10% of the conductivity.", "The grains' walls are taken to scatter every phonon. The conductivity in grains includes 0.14 W/(m K) of tunnelling, which was calculated again with the walls' scattering added to the modes' widths. The values by axis within one grain include tunnelling.", "Tunnelling isn't calculated again for the mean values without four-phonon scattering and with one isotope of each element, but is held at 0.14 W/(m K).", "By the fitted force constants, the lowest optical mode at Γ is 54 cm⁻¹, with 41% of its kinetic energy on In, 25% on Ba, 20% on As (16% on As2) and 14% on Ca; and the lowest mode of the waves that double the cell, at q = (0, 0, 1/2), is 30 cm⁻¹, moving the atoms mostly along b, with 38% of its kinetic energy on In, 33% on As (23% on As1 and 11% on As2) and 25% on Ba. Under 40 cm⁻¹ the fit can be off by tens of cm⁻¹, and can hide a weak instability. A mode can be low because its atoms are heavy, so these shares needn't show which atom is held most loosely.", "At 600 K its phonons are strongly damped. Heat then also shifts their frequencies, which is left out, and can change the value by a third or more.", "A separate calculation of its harmonic spectrum, by frozen waves, found no imaginary mode at its own wavevectors.", "The remaining notes are on the crystal's structure and ground state.", "In r²SCAN+rVV10, a gap as narrow as this crystal's is often half the real one, or less."]}, "run_times": {"this_property": ["Drawing of randomly displaced supercells: 1 s on 4 vCPUs (AMD EPYC).", "r²SCAN+rVV10 single point, 162 runs: from 12 s (27 atoms, 3×3×3 k-mesh) to 68 s (45 atoms, 40 k-points) on 16 vCPUs, summing to 69 min.", "r²SCAN DFPT permittivity and Born charges with their ground state (9 atoms, 160 k-points, further k-points of its own for the field's response): 3.1 min on 16 vCPUs (AMD EPYC).", "phono3py and FourPhonon, phonon Boltzmann transport with three-phonon scattering and randomly sampled four-phonon processes, after a fit of force constants to given forces (9 atoms, 1,350 three-phonon q-points): 5.8 min on 16 vCPUs (Intel Xeon).", "Together these used 21 vCPU-hours."]}}